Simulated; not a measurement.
{"formula": "Zn2WO4", "space_group": "C2/c", "property": "point defect", "of": {"defect": "Li on Zn's site"}, "method": {"name": "HSE06 supercell at one k-point, with the atoms held where r²SCAN left them after a search in PBEsol, and corrected for its size", "program": "VASP 6.6.1, with our DFT code for the band gap and the permittivities, and pydefect 0.10.1 for the correction"}, "notes": ["Charges from +1 to −1 were calculated, in a supercell of 70 atoms whose images lie 10.2 Å apart. There, at one mean-value k-point, away from Γ, VASP relaxed ten defect structures with PBEsol, and then, with r²SCAN, the best at each charge that the defect held. A relaxation stops, often at its first step in the second functional, once it is predicted to gain under 4 meV more in the first or 8 meV in the second, and that gain is counted. One that runs out of steps may have up to 50 meV left. The size correction (after Kumagai and Oba) uses a static permittivity of 13 to 31 by axis.", "This Li has no valence electron left to give once the defect's charge is −1, so at +1 the further holes are on the host's atoms. Only the nearest neighbours are listed, so longer bonds may be left out.", "The remaining notes are on the crystal's structure and ground state.", "The gap in r²SCAN is typically 20 to 30% too narrow, by our tests."], "caution": "Some of these results are doubtful; see the notes after them.", "values": {"host_band_gap_eV": 1.87, "stable_charges": [1, -1], "transition_levels": [{"charges": "+1/-1", "above_valence_band_eV": 1.01, "below_conduction_band_eV": 0.86}]}, "structure": {"cell": {"a": 7.924, "b": 10.906, "c": 4.787, "beta": 115.23}, "sites": [["Zn", "8f", 0.1433, 0.1192, 0.4662], ["W", "4e", 0, 0.6029, 0.25], ["O", "8f", 0.1522, 0.4502, 0.1577], ["O", "8f", 0.1512, 0.2948, 0.676]], "relaxed_in": "r²SCAN", "starting_structure": "a calculated one from the Open Quantum Materials Database"}, "ground_state": {"method": "r²SCAN", "program": "our DFT code", "energy_above_hull_meV_per_atom": 92, "magnetic_order": "none"}, "notes_on_the_results": {"notes": ["VASP then ran HSE06 on three of the defect's structures and on the perfect cell, with the atoms held. Those are the states that were stable in r²SCAN or might become so, and the hybrid hasn't tested any other charge. The valence-band top is the perfect cell's highest level, moved by r²SCAN's step from its k-point to the true top, and the gap of 1.9 eV is HSE06's by our DFT code. These values leave out spin–orbit coupling, which narrows the ground state's gap by 0.05 eV.", "As the Fermi level rises through the gap, the defect's charge goes from +1 to −1. (+1/−1) lies 1.01 eV above the valence-band top and 0.86 eV below the conduction-band bottom. It takes more than one electron at once (negative U), and there the charge 0 lies 0.12 eV higher.", "Counting from the valence-band top, the study from r²SCAN's energies, in the same gap, has (+1/−1) at 0.90 eV.", "At a charge of −1, it has 3 O at 1.87 to 2.01 Å, where Zn had 3 O at 1.99 to 2.22 Å and 1 Zn at 2.33 Å (of which 1 Zn is now 2.64 Å away), and lies 0.4 Å off the site. At a charge of +1, it has 3 O at 1.87 to 1.97 Å, where Zn had 3 O at 1.99 to 2.22 Å and 1 Zn at 2.33 Å (of which 1 Zn is now 4.31 Å away), and lies 0.4 Å off the site, and one Zn atom has moved 2.0 Å away from the defect's site.", "At a charge of −1 at least one starting structure didn't settle, or rearranged the whole cell, and is left out."], "on_the_method": {"known_error": "Only two deep acceptors' levels were checked, which were 0.06 and 0.13 eV deeper than measured."}}, "run_times": {"this_property": ["Our DFT code, r²SCAN single point (14 atoms, 60 k-points): 7 s on 4 vCPUs (AMD EPYC).", "Our DFT code, HSE06 single point with band energies (14 atoms, 90 k-points, bands at 4 k-points): 2.4 min on 16 vCPUs (AMD EPYC).", "Our DFT code, r²SCAN single point with band energies (14 atoms, 96 k-points, bands at 4 k-points): 11 s on 4 vCPUs (AMD EPYC).", "Our DFT code, r²SCAN DFPT Γ-point phonons, permittivity and Born charges with their ground state (14 atoms, 144 k-points, further k-points of its own for the field's response): 2.7 min on 16 vCPUs (AMD EPYC).", "pydefect, finite-size charge corrections, 11 runs: 2 to 3 s each on 4 vCPUs (AMD EPYC), summing to 24 s.", "Its runs, timed or not, include those on the perfect crystal, and the semilocal search for the defect's structures."]}}